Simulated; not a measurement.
{"formula": "SrCa3Ge2", "space_group": "Pmc2_1", "property": "piezoelectric response", "method": {"name": "r²SCAN, from the Berry phases and stresses of strained cells, the Born charges and the vibrations at Γ, at 0 K", "program": "dft", "known_error": "In our tests of r²SCAN on three crystals like wurtzite, d₃₃ was 2 to 20% from the measured one, and a soft crystal's coefficients, or those whose electrons' and atoms' parts largely cancel, can be much further off."}, "notes": ["The coefficients are the independent ones of one domain, in Voigt's notation, with x along a and y in the plane of a and b. e is for a held strain, and d for a free crystal. Both change sign in the inverted crystal."], "structure": {"cell": {"a": 4.894, "b": 9.051, "c": 7.909}, "sites": [["Sr", "2a", 0, 0.071, 0], ["Ca", "2a", 0, 0.33, 0.3693], ["Ca", "2b", 0.5, 0.1798, 0.6684], ["Ca", "2b", 0.5, 0.4262, 0.0429], ["Ge", "2a", 0, 0.3563, 0.7557], ["Ge", "2b", 0.5, 0.1489, 0.2795]], "relaxed_in": "r²SCAN", "starting_structure": "a calculated one from the Alexandria database"}, "values": {"largest_longitudinal_e_C_per_m2": 0.36, "largest_longitudinal_d_pC_per_N": 6.9, "largest_shear_d_pC_per_N": 11.4, "size_of_hydrostatic_d_pC_per_N": 1.7, "largest_longitudinal_g_mV_m_per_N": 29.2, "largest_thickness_coupling_k2_percent": 0.7, "largest_shear_thickness_coupling_k2_percent": 1.5, "largest_clamped_film_e31f_C_per_m2": 0.35, "largest_harvesting_figure_GPa": 0.52, "e_C_per_m2": {"e15": 0.33, "e24": -0.13, "e31": 0.08, "e32": -0.25, "e33": 0.28}, "d_pC_per_N": {"d15": 10.5, "d24": -5.7, "d31": 2.3, "d32": -6.9, "d33": 6.3}, "elastic_constants_GPa": {"C11": 72.0, "C12": 30.2, "C13": 19.1, "C22": 65.9, "C23": 20.8, "C33": 60.4, "C44": 21.9, "C55": 31.6, "C66": 22.8}}, "ground_state": {"method": "r²SCAN", "program": "dft", "energy_above_hull_meV_per_atom": 6, "magnetic_order": "none"}, "notes_on_the_results": {"notes": ["The longitudinal e is largest in size along (x, y, z) = (0.68, 0.00, 0.73), at +0.36 C/m². Of that, +0.01 comes from the electrons with the atoms held, and +0.35 from the atoms' shifts, to which the vibration at 124 cm⁻¹ (68% Ca and 30% Ge, by kinetic energy) gives +0.20.", "A plate's most nearly longitudinal thickness vibration has a coupling k² of up to 0.7%, with the plate's normal along (x, y, z) = (0.65, 0.00, 0.76). Along it, the static permittivity with the cell held is 26.3, and the stiffness against stretching is 73 GPa. A shear thickness vibration's k² is up to 1.5%, with the normal along a. Its motion is along (x, y, z) = (0.00, 0.00, 1.00), with an e of 0.33 C/m² in size and a stiffness at zero field of 31.6 GPa. The static permittivity along that normal is 26.0.", "In a film that its substrate holds in the plane, the transverse coefficient e₃₁,f, which is the charge on its faces for a stretch in the plane, is up to 0.35 C/m² in size, with the film's normal along c. With that normal, e₃₁,f is −0.35 C/m² for a stretch along (x, y, z) = (0.00, 1.00, 0.00), against −0.01 for one across that. Of the −0.35, 0.00 comes from the electrons with the atoms held, and −0.35 from the atoms' shifts, to which the vibration at 124 cm⁻¹ (68% Ca and 30% Ge, by kinetic energy) gives −0.32. The harvesting figure e₃₁,f²/ε is up to 0.52 GPa, with the normal along c, where the film's relative permittivity is 26.6.", "In size, the largest longitudinal d is 6.9 pC/N, along (x, y, z) = (0.59, 0.00, 0.81). The largest voltage coefficient g of a plate with electrodes on its faces, which is d over the free crystal's permittivity, both along its normal, is 29.2 mV m/N, along (x, y, z) = (0.59, 0.00, 0.80). The largest shear coefficient of any cut is 11.4 pC/N in size, with the field along (x, y, z) = (0.00, 0.53, 0.85), and the shear in a plane that contains the field. The hydrostatic coefficient, which is the polarisation that an equal pressure on all sides gives, is 1.7 pC/N in size. For a field along the polar axis, in whichever sense gives the larger result, the least of the three principal strain coefficients is −6.3 pC/N.", "The remaining notes are on the crystal's structure and ground state.", "At its size, the gap in r²SCAN is typically 20 to 40% too narrow, by our tests, and can be under half the real one."]}, "run_times": {"this_property": ["r²SCAN DFPT Γ-point phonons, permittivity and Born charges with their ground state (12 atoms, 108 k-points, further k-points of its own for the field's response): 2.1 min on 16 vCPUs (AMD EPYC).", "r²SCAN single point with Berry-phase polarisation, 7 runs (12 atoms, 270 k-points): 25 to 67 s each on 16 vCPUs (Intel Xeon), summing to 4.5 min.", "Together these used 1.7 vCPU-hours."]}}